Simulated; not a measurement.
{"material": "amorphous BeHfO₃ on InGaAs₂", "family": "amorphous insulators on silicon, germanium and other cubic channels", "design": {"channel": "InGaAs2", "host": "Hf", "guest": "Be", "share": 0.5, "nitrogen": 0}, "what": "one periodic stack of amorphous BeHfO₃ and InGaAs₂(001), with two interfaces", "formula": "Be32Ga24Hf32In24As40O108", "method": "A stack is periodic, with two abrupt interfaces on InGaAs₂(001), and has no native oxide, interlayer, hydrogen or fixed charge. Both of the channel's faces end in Ga and In. The insulator has just enough extra anions to take the electrons of the faces' cut bonds. The channel is an unstrained, ordered cell of eight atoms, and not a random alloy. The insulator was melted and quenched between the faces by the learned potential PET-MAD, with every mass set to 25 u, under restraints that keep the channel whole, its back bonds free of anions, the anions apart and the film unpolarised. Then r²SCAN relaxed it for up to about eight steps at one k-point, with the channel's inner planes held, and lined up the two sides by the potentials at their atoms. The insulator's edges are medians over 6 cells of the glass alone, which PET-MAD quenched and r²SCAN relaxed. They are from PBE0 with 1/ε∞ of exact exchange, in one snapshot of PET-MAD's zero-point and 300 K vibrations. The channel's edges are HSE06's at r²SCAN's lattice, with the valence edge raised as spin–orbit coupling raises r²SCAN's. The code is our DFT code, but for the channel's lattice and spin–orbit shift and the glass's ε∞, which are VASP's.", "check_against_measurements": {"summary": "This method failed its check, against internal photoemission from one group on 12 channels and photoemission from seven groups on silicon. Between channels, a change in the insulator's conduction edge over the channel's valence edge was 0.68 eV off (root mean square), where 0.5 was allowed and predicting no change gives 0.70. A change of insulator was 0.69 eV off for electrons, against 0.64, and 0.87 for holes, against 0.92. Without silica, both were about twice as far off as predicting no change. Against internal photoemission, the conduction edges of insulators other than silica lay 0.5 eV too low on silicon, on average, and 0.5 eV too high on germanium. Barriers for holes were 0.7 eV too high on average, and Al₂O₃'s and HfO₂'s on silicon 0.9 to 2.3 eV too high. Nine of the alloy channels weren't compared, SiGe among them. The channel's gap, which the barrier for electrons subtracts, is unchecked, as are the density, the permittivity and the bonds.", "properties": {}}, "caveats": ["The potential feels no long-range field, and it sets where the ions near the interface end up, and so the interface's dipole. Melting eight pairs again in r²SCAN moved their mean barriers by up to 0.7 eV, and the standard errors leave that out.", "A stack has a gap if r²SCAN gives it over 0.3 eV at its one k-point. The others are averaged in, and the mean is unsound if they are the majority.", "By our own rule, a cell is partly crystallised if its cations' strongest Bragg peak is over half a perfect crystal's. Glassy ones have 0.15 to 0.4 of it, and some lie between.", "The hybrid's gaps of these glasses can miss those of real films by about 2 eV either way. Silica's is 9.9 eV against a measured 8.9 (Afanas'ev and Stesmans, 2000)."], "against_photoemission": "This very pair wasn't compared. In the check's HfO₂ on InGaAs₂, the insulator's conduction edge over the channel's valence edge is within 0.1 eV of one group's measured value, and the barrier for holes is 0.55 eV above what follows from that group's gap of the insulator. This design may miss by another amount.", "this_stack": {"electron_barrier_ev": 3.12, "hole_barrier_ev": 2.905, "r2scan_gap_at_one_k_point_ev": 1.465}, "mean_of_all_stacks": {"electron_barrier_ev": 3.281, "hole_barrier_ev": 2.743, "percent_with_a_gap": 100.0}, "partly_crystallised": false, "strongest_bragg_peak_of_the_cations": 0.208, "mean_atom_of_the_channel_faces": {"bonds_to_insulator_anions": 2.188, "bonds_to_insulator_cations": 0.188, "bonds_along_the_face": 0.0, "share_with_under_four_bonds": 0.0}, "largest_force_left_ev_angstrom": 0.066, "quench_ps": 14.4, "structure_from_learned_potential": {"lattice_angstrom": [[11.782, 0.0, 0.0], [0.0, 11.782, 0.0], [0.0, 0.0, 30.74]], "sites_fractional": [["Ga", 0.9851, 0.0355, 0.4761], ["In", 0.2435, 0.2322, 0.472], ["Ga", 0.0094, 0.518, 0.4754], ["In", 0.2363, 0.7362, 0.4822], ["Ga", 0.5445, 0.0435, 0.4845], ["In", 0.7663, 0.2686, 0.4806], ["Ga", 0.5193, 0.5218, 0.4853], ["In", 0.752, 0.7328, 0.4841], ["As", 0.1222, 0.3817, 0.4308], ["As", 0.405, 0.1285, 0.4312], ["As", 0.1092, 0.8807, 0.4363], ["As", 0.3906, 0.6318, 0.4354], ["As", 0.6204, 0.3868, 0.4356], ["As", 0.8775, 0.1426, 0.4248], ["As", 0.6217, 0.879, 0.4396], ["As", 0.8886, 0.6349, 0.4293], ["Ga", 0.0071, 0.2568, 0.3818], ["In", 0.2528, 0.999, 0.3865], ["Ga", 0.0067, 0.7586, 0.3834], ["In", 0.2582, 0.5067, 0.384], ["Ga", 0.5072, 0.2575, 0.3836], ["In", 0.7468, 0.9973, 0.3842], ["Ga", 0.5034, 0.7579, 0.3864], ["In", 0.7528, 0.5033, 0.3836], ["As", 0.1151, 0.125, 0.3354], ["As", 0.385, 0.375, 0.3354], ["As", 0.1151, 0.625, 0.3354], ["As", 0.385, 0.875, 0.3354], ["As", 0.6151, 0.125, 0.3354], ["As", 0.885, 0.375, 0.3354], ["As", 0.6151, 0.625, 0.3354], ["As", 0.885, 0.875, 0.3354], ["Ga", 0.0, 0.0, 0.2874], ["In", 0.25, 0.25, 0.2874], ["Ga", 0.0, 0.5, 0.2874], ["In", 0.25, 0.75, 0.2874], ["Ga", 0.5, 0.0, 0.2874], ["In", 0.75, 0.25, 0.2874], ["Ga", 0.5, 0.5, 0.2874], ["In", 0.75, 0.75, 0.2874], ["As", 0.1151, 0.375, 0.2395], ["As", 0.385, 0.125, 0.2395], ["As", 0.1151, 0.875, 0.2395], ["As", 0.385, 0.625, 0.2395], ["As", 0.6151, 0.375, 0.2395], ["As", 0.885, 0.125, 0.2395], ["As", 0.6151, 0.875, 0.2395], ["As", 0.885, 0.625, 0.2395], ["Ga", 0.0, 0.25, 0.1916], ["In", 0.25, 0.0, 0.1916], ["Ga", 0.0, 0.75, 0.1916], ["In", 0.25, 0.5, 0.1916], ["Ga", 0.5, 0.25, 0.1916], ["In", 0.75, 0.0, 0.1916], ["Ga", 0.5, 0.75, 0.1916], ["In", 0.75, 0.5, 0.1916], ["As", 0.1151, 0.125, 0.1437], ["As", 0.385, 0.375, 0.1437], ["As", 0.1151, 0.625, 0.1437], ["As", 0.385, 0.875, 0.1437], ["As", 0.6151, 0.125, 0.1437], ["As", 0.885, 0.375, 0.1437], ["As", 0.6151, 0.625, 0.1437], ["As", 0.885, 0.875, 0.1437], ["Ga", 0.994, 0.0028, 0.096], ["In", 0.2515, 0.2515, 0.0978], ["Ga", 0.9938, 0.503, 0.0989], ["In", 0.2452, 0.7555, 0.0961], ["Ga", 0.5039, 0.9958, 0.0984], ["In", 0.7486, 0.2544, 0.0925], ["Ga", 0.5016, 0.4937, 0.0956], ["In", 0.7575, 0.7422, 0.0955], ["As", 0.1144, 0.3822, 0.0543], ["As", 0.3801, 0.1154, 0.0543], ["As", 0.1039, 0.8784, 0.049], ["As", 0.3776, 0.6167, 0.0515], ["As", 0.6039, 0.3682, 0.0412], ["As", 0.8854, 0.1274, 0.0423], ["As", 0.6238, 0.8769, 0.0514], ["As", 0.8739, 0.6015, 0.0466], ["Ga", 0.0342, 0.2419, 0.0046], ["In", 0.2391, 0.0106, 0.0042], ["Ga", 0.007, 0.7244, 0.0092], ["In", 0.2138, 0.5271, 0.0042], ["Ga", 0.4859, 0.2157, 0.9997], ["In", 0.7273, 0.0157, 0.9976], ["Ga", 0.4775, 0.7682, 0.0155], ["In", 0.7113, 0.5085, 0.9884], ["Be", 0.6348, 0.3424, 0.8089], ["O", 0.6175, 0.4838, 0.8088], ["O", 0.1131, 0.1143, 0.4885], ["Hf", 0.1197, 0.6657, 0.5695], ["O", 0.4906, 0.714, 0.9563], ["Be", 0.9097, 0.8854, 0.9435], ["Be", 0.7285, 0.5741, 0.8009], ["Be", 0.6326, 0.9603, 0.7089], ["Be", 0.6333, 0.0392, 0.7706], ["O", 0.4694, 0.044, 0.5377], ["Be", 0.4056, 0.9284, 0.7211], ["O", 0.8923, 0.8465, 0.7855], ["O", 0.6361, 0.6876, 0.8856], ["O", 0.7867, 0.5603, 0.8513], ["Be", 0.7566, 0.8155, 0.7695], ["Hf", 0.4173, 0.4597, 0.8034], ["Be", 0.2411, 0.7612, 0.6528], ["O", 0.7565, 0.3037, 0.7859], ["O", 0.1217, 0.6554, 0.9752], ["O", 0.793, 0.4726, 0.9276], ["O", 0.3832, 0.2452, 0.955], ["O", 0.6208, 0.0918, 0.7254], ["O", 0.3621, 0.7883, 0.6312], ["O", 0.5881, 0.1127, 0.9753], ["Hf", 0.336, 0.7291, 0.8306], ["Hf", 0.4073, 0.4758, 0.5872], ["Be", 0.9202, 0.8132, 0.7351], ["O", 0.8702, 0.781, 0.6362], ["O", 0.1173, 0.3876, 0.878], ["Hf", 0.7703, 0.0904, 0.5614], ["O", 0.2606, 0.3521, 0.8013], ["Be", 0.6502, 0.9238, 0.6277], ["Hf", 0.1896, 0.7939, 0.7395], ["Hf", 0.4065, 0.1086, 0.642], ["Hf", 0.5333, 0.7518, 0.7551], ["O", 0.9104, 0.9936, 0.5281], ["O", 0.7842, 0.9217, 0.9455], ["O", 0.1378, 0.4439, 0.6628], ["Be", 0.416, 0.2288, 0.9068], ["O", 0.5158, 0.8766, 0.7013], ["O", 0.1029, 0.7786, 0.8914], ["O", 0.7108, 0.4816, 0.6781], ["O", 0.4987, 0.9724, 0.6261], ["O", 0.8695, 0.0678, 0.8297], ["O", 0.5747, 0.0876, 0.8102], ["O", 0.0315, 0.5133, 0.5867], ["O", 0.3826, 0.4691, 0.656], ["O", 0.2814, 0.455, 0.9468], ["O", 0.2423, 0.524, 0.589], ["Hf", 0.865, 0.0915, 0.6851], ["O", 0.8435, 0.2371, 0.5394], ["Be", 0.4769, 0.178, 0.8062], ["O", 0.4455, 0.4398, 0.5265], ["Be", 0.6103, 0.6959, 0.9353], ["Be", 0.397, 0.1521, 0.5498], ["Be", 0.0568, 0.6928, 0.9286], ["Hf", 0.2605, 0.5121, 0.7006], ["Hf", 0.9722, 0.5578, 0.7421], ["O", 0.4977, 0.8134, 0.8245], ["O", 0.2772, 0.1787, 0.5352], ["Hf", 0.0153, 0.7637, 0.8345], ["Hf", 0.6471, 0.4795, 0.8776], ["O", 0.4005, 0.4611, 0.7366], ["Be", 0.482, 0.8399, 0.6478], ["O", 0.4631, 0.628, 0.5851], ["Be", 0.982, 0.6991, 0.652], ["O", 0.3631, 0.8397, 0.7551], ["O", 0.8913, 0.1376, 0.7491], ["Hf", 0.8003, 0.9773, 0.8786], ["O", 0.9472, 0.7644, 0.9548], ["Hf", 0.1237, 0.9669, 0.8916], ["O", 0.3482, 0.6958, 0.8968], ["O", 0.7972, 0.3843, 0.6055], ["Be", 0.7633, 0.271, 0.6278], ["O", 0.6044, 0.3352, 0.7231], ["Be", 0.3838, 0.7571, 0.5806], ["O", 0.3661, 0.1071, 0.8173], ["Be", 0.8277, 0.8658, 0.678], ["O", 0.914, 0.4381, 0.5098], ["Hf", 0.2059, 0.2866, 0.9286], ["Hf", 0.4104, 0.5497, 0.923], ["O", 0.2652, 0.7438, 0.5512], ["O", 0.4412, 0.2161, 0.5913], ["O", 0.3214, 0.2808, 0.8797], ["O", 0.0034, 0.805, 0.5648], ["O", 0.1633, 0.1739, 0.981], ["O", 0.1936, 0.8744, 0.6777], ["O", 0.9824, 0.5898, 0.9059], ["Be", 0.0199, 0.3819, 0.67], ["O", 0.7302, 0.9618, 0.6697], ["O", 0.4675, 0.4868, 0.8691], ["O", 0.9225, 0.9331, 0.7087], ["O", 0.2317, 0.1254, 0.6393], ["O", 0.5672, 0.4042, 0.6206], ["Be", 0.5934, 0.2092, 0.7056], ["O", 0.5039, 0.9512, 0.9163], ["O", 0.6997, 0.5932, 0.61], ["O", 0.8077, 0.5322, 0.7597], ["Be", 0.0121, 0.9384, 0.5556], ["O", 0.9146, 0.6101, 0.6799], ["O", 0.5777, 0.6318, 0.7087], ["Hf", 0.134, 0.4709, 0.8169], ["O", 0.8918, 0.0906, 0.6167], ["Hf", 0.909, 0.245, 0.8102], ["Hf", 0.0604, 0.1519, 0.6138], ["Be", 0.5588, 0.2607, 0.6144], ["Hf", 0.4876, 0.9753, 0.85], ["O", 0.5671, 0.5017, 0.9409], ["O", 0.1847, 0.7597, 0.8039], ["O", 0.0143, 0.6057, 0.8099], ["Hf", 0.7792, 0.374, 0.7257], ["O", 0.515, 0.2164, 0.6659], ["O", 0.8697, 0.7982, 0.8719], ["O", 0.1347, 0.963, 0.7517], ["O", 0.028, 0.7324, 0.7343], ["Hf", 0.9794, 0.0098, 0.7799], ["O", 0.9953, 0.3847, 0.797], ["Hf", 0.7412, 0.6531, 0.6701], ["O", 0.3691, 0.8675, 0.9961], ["Be", 0.5263, 0.9534, 0.5704], ["Be", 0.1465, 0.1331, 0.5372], ["O", 0.6188, 0.6267, 0.5111], ["O", 0.6677, 0.9603, 0.5792], ["Hf", 0.2289, 0.2007, 0.8295], ["O", 0.677, 0.1136, 0.5043], ["Hf", 0.3732, 0.8484, 0.9298], ["O", 0.4382, 0.6369, 0.7875], ["Be", 0.6292, 0.774, 0.8428], ["O", 0.2613, 0.6778, 0.698], ["O", 0.778, 0.759, 0.5516], ["O", 0.1016, 0.0278, 0.5701], ["O", 0.9461, 0.4021, 0.7107], ["O", 0.7204, 0.6744, 0.961], ["Hf", 0.6153, 0.7102, 0.5719], ["O", 0.0605, 0.9331, 0.8324], ["O", 0.164, 0.1388, 0.8886], ["O", 0.9725, 0.9781, 0.9175], ["O", 0.2308, 0.9425, 0.9419], ["Be", 0.6343, 0.1965, 0.8786], ["O", 0.9934, 0.3047, 0.6321], ["O", 0.619, 0.7893, 0.6354], ["Hf", 0.822, 0.661, 0.9057], ["O", 0.0738, 0.1565, 0.8028], ["O", 0.0383, 0.1143, 0.681], ["O", 0.1048, 0.6191, 0.5045], ["O", 0.5006, 0.3035, 0.8026], ["O", 0.6768, 0.1965, 0.6027], ["O", 0.1094, 0.7035, 0.6347], ["O", 0.6554, 0.3172, 0.8637], ["O", 0.2794, 0.5591, 0.8322], ["O", 0.7908, 0.7734, 0.7176], ["O", 0.1451, 0.5142, 0.7497], ["O", 0.7007, 0.1002, 0.9012], ["O", 0.3274, 0.8999, 0.865], ["O", 0.6601, 0.9103, 0.7596], ["Be", 0.696, 0.4614, 0.6182], ["Be", 0.879, 0.7851, 0.5821], ["Hf", 0.9407, 0.3662, 0.5679], ["O", 0.51, 0.1528, 0.8906], ["Hf", 0.1839, 0.031, 0.694], ["Hf", 0.9542, 0.4126, 0.9046], ["O", 0.0732, 0.248, 0.5601], ["O", 0.0312, 0.3359, 0.9543], ["O", 0.7795, 0.243, 0.6784], ["O", 0.8933, 0.2879, 0.8717], ["Be", 0.5759, 0.073, 0.9261], ["O", 0.4918, 0.8264, 0.5602], ["Be", 0.1383, 0.4776, 0.6136], ["O", 0.6623, 0.9039, 0.8545], ["O", 0.3556, 0.042, 0.7046], ["O", 0.682, 0.7153, 0.7951], ["Hf", 0.5321, 0.4623, 0.6893]]}, "structure_after_r2scan": {"lattice_angstrom": [[11.782, 0.0, 0.0], [0.0, 11.782, 0.0], [0.0, 0.0, 30.74]], "sites_fractional": [["Ga", 0.981, 0.0304, 0.474], ["In", 0.2403, 0.2288, 0.4711], ["Ga", 0.0031, 0.51, 0.4732], ["In", 0.231, 0.7289, 0.4799], ["Ga", 0.5417, 0.0405, 0.4823], ["In", 0.7703, 0.27, 0.4792], ["Ga", 0.5137, 0.5143, 0.4829], ["In", 0.7477, 0.7292, 0.4824], ["As", 0.1202, 0.3777, 0.4297], ["As", 0.4027, 0.1277, 0.4296], ["As", 0.1069, 0.8766, 0.4354], ["As", 0.3886, 0.6301, 0.4339], ["As", 0.6179, 0.3809, 0.4343], ["As", 0.8751, 0.1412, 0.4231], ["As", 0.6178, 0.8746, 0.4382], ["As", 0.8858, 0.6329, 0.4282], ["Ga", 0.0059, 0.2548, 0.3813], ["In", 0.251, 0.9974, 0.3867], ["Ga", 0.005, 0.7562, 0.3829], ["In", 0.2563, 0.5048, 0.384], ["Ga", 0.5062, 0.2563, 0.3829], ["In", 0.7444, 0.9949, 0.3843], ["Ga", 0.5023, 0.7558, 0.3856], ["In", 0.7501, 0.5008, 0.3837], ["As", 0.1151, 0.125, 0.3354], ["As", 0.385, 0.375, 0.3354], ["As", 0.1151, 0.625, 0.3354], ["As", 0.385, 0.875, 0.3354], ["As", 0.6151, 0.125, 0.3354], ["As", 0.885, 0.375, 0.3354], ["As", 0.6151, 0.625, 0.3354], ["As", 0.885, 0.875, 0.3354], ["Ga", 0.0, 0.0, 0.2874], ["In", 0.25, 0.25, 0.2874], ["Ga", 0.0, 0.5, 0.2874], ["In", 0.25, 0.75, 0.2874], ["Ga", 0.5, 0.0, 0.2874], ["In", 0.75, 0.25, 0.2874], ["Ga", 0.5, 0.5, 0.2874], ["In", 0.75, 0.75, 0.2874], ["As", 0.1151, 0.375, 0.2395], ["As", 0.385, 0.125, 0.2395], ["As", 0.1151, 0.875, 0.2395], ["As", 0.385, 0.625, 0.2395], ["As", 0.6151, 0.375, 0.2395], ["As", 0.885, 0.125, 0.2395], ["As", 0.6151, 0.875, 0.2395], ["As", 0.885, 0.625, 0.2395], ["Ga", 0.0, 0.25, 0.1916], ["In", 0.25, 0.0, 0.1916], ["Ga", 0.0, 0.75, 0.1916], ["In", 0.25, 0.5, 0.1916], ["Ga", 0.5, 0.25, 0.1916], ["In", 0.75, 0.0, 0.1916], ["Ga", 0.5, 0.75, 0.1916], ["In", 0.75, 0.5, 0.1916], ["As", 0.1151, 0.125, 0.1437], ["As", 0.385, 0.375, 0.1437], ["As", 0.1151, 0.625, 0.1437], ["As", 0.385, 0.875, 0.1437], ["As", 0.6151, 0.125, 0.1437], ["As", 0.885, 0.375, 0.1437], ["As", 0.6151, 0.625, 0.1437], ["As", 0.885, 0.875, 0.1437], ["Ga", 0.9939, 0.002, 0.0951], ["In", 0.2524, 0.2506, 0.0973], ["Ga", 0.9938, 0.5023, 0.0977], ["In", 0.2452, 0.7546, 0.0956], ["Ga", 0.5038, 0.9956, 0.0975], ["In", 0.7482, 0.2538, 0.0918], ["Ga", 0.5013, 0.4929, 0.0947], ["In", 0.7577, 0.7419, 0.0948], ["As", 0.1146, 0.3796, 0.0527], ["As", 0.3774, 0.1118, 0.0527], ["As", 0.1015, 0.8746, 0.0473], ["As", 0.376, 0.615, 0.0497], ["As", 0.6003, 0.3643, 0.0396], ["As", 0.8836, 0.1252, 0.0406], ["As", 0.6219, 0.8751, 0.0496], ["As", 0.8717, 0.5989, 0.0448], ["Ga", 0.0341, 0.2387, 0.0031], ["In", 0.2378, 0.0043, 0.002], ["Ga", 0.0048, 0.7206, 0.0065], ["In", 0.2125, 0.5235, 0.0016], ["Ga", 0.482, 0.2085, 0.9969], ["In", 0.7243, 0.013, 0.995], ["Ga", 0.4757, 0.7661, 0.013], ["In", 0.7079, 0.5042, 0.9861], ["Be", 0.6299, 0.3353, 0.8071], ["O", 0.6132, 0.4761, 0.8063], ["O", 0.1068, 0.1129, 0.4855], ["Hf", 0.1158, 0.6549, 0.5668], ["O", 0.4883, 0.7093, 0.9537], ["Be", 0.9056, 0.8808, 0.9415], ["Be", 0.7234, 0.567, 0.7985], ["Be", 0.6311, 0.9469, 0.7038], ["Be", 0.6333, 0.0285, 0.7651], ["O", 0.4653, 0.0374, 0.5347], ["Be", 0.4014, 0.9211, 0.7174], ["O", 0.889, 0.8384, 0.7825], ["O", 0.6329, 0.6841, 0.8831], ["O", 0.7821, 0.5555, 0.8483], ["Be", 0.7528, 0.8039, 0.7664], ["Hf", 0.4133, 0.4531, 0.8011], ["Be", 0.2381, 0.7491, 0.6504], ["O", 0.7512, 0.2956, 0.7839], ["O", 0.1185, 0.6509, 0.9721], ["O", 0.7903, 0.4685, 0.9248], ["O", 0.3798, 0.2369, 0.9517], ["O", 0.638, 0.0797, 0.7193], ["O", 0.358, 0.7696, 0.6281], ["O", 0.5844, 0.1077, 0.9714], ["Hf", 0.3324, 0.7221, 0.8279], ["Hf", 0.4024, 0.4587, 0.5839], ["Be", 0.9179, 0.804, 0.733], ["O", 0.8678, 0.7676, 0.6334], ["O", 0.1129, 0.38, 0.8746], ["Hf", 0.7629, 0.0808, 0.5579], ["O", 0.2559, 0.3449, 0.798], ["Be", 0.6627, 0.901, 0.6228], ["Hf", 0.1847, 0.7849, 0.7366], ["Hf", 0.3985, 0.1035, 0.6398], ["Hf", 0.5289, 0.7441, 0.7515], ["O", 0.9031, 0.9816, 0.5242], ["O", 0.7799, 0.9164, 0.9431], ["O", 0.1318, 0.4327, 0.6594], ["Be", 0.4127, 0.2228, 0.9035], ["O", 0.5108, 0.8715, 0.6962], ["O", 0.1008, 0.7728, 0.8889], ["O", 0.7068, 0.47, 0.675], ["O", 0.4708, 0.964, 0.6199], ["O", 0.8664, 0.0616, 0.8274], ["O", 0.5657, 0.0764, 0.8026], ["O", 0.0277, 0.5021, 0.5827], ["O", 0.3766, 0.455, 0.6529], ["O", 0.2796, 0.4493, 0.9442], ["O", 0.2381, 0.5095, 0.585], ["Hf", 0.855, 0.0789, 0.6831], ["O", 0.844, 0.2252, 0.5373], ["Be", 0.4718, 0.1706, 0.802], ["O", 0.4382, 0.4271, 0.522], ["Be", 0.6081, 0.6944, 0.9328], ["Be", 0.3915, 0.1437, 0.5477], ["Be", 0.0535, 0.6878, 0.926], ["Hf", 0.2554, 0.501, 0.6977], ["Hf", 0.9677, 0.5452, 0.7406], ["O", 0.4941, 0.8068, 0.821], ["O", 0.2715, 0.1673, 0.5328], ["Hf", 0.0128, 0.757, 0.8324], ["Hf", 0.6436, 0.4747, 0.8753], ["O", 0.3964, 0.4536, 0.734], ["Be", 0.4731, 0.8337, 0.6431], ["O", 0.4583, 0.6113, 0.5799], ["Be", 0.9796, 0.6865, 0.6503], ["O", 0.3599, 0.8307, 0.7507], ["O", 0.8877, 0.1297, 0.7461], ["Hf", 0.7959, 0.9708, 0.876], ["O", 0.9439, 0.7592, 0.9518], ["Hf", 0.1196, 0.9617, 0.8895], ["O", 0.3455, 0.6891, 0.8939], ["O", 0.791, 0.3744, 0.6022], ["Be", 0.7562, 0.2602, 0.6238], ["O", 0.5999, 0.3247, 0.7196], ["Be", 0.3788, 0.743, 0.5774], ["O", 0.3598, 0.1018, 0.8141], ["Be", 0.8274, 0.8513, 0.6754], ["O", 0.9066, 0.4225, 0.5051], ["Hf", 0.2039, 0.2797, 0.9269], ["Hf", 0.4091, 0.5451, 0.9216], ["O", 0.2611, 0.7317, 0.5482], ["O", 0.4324, 0.2132, 0.5885], ["O", 0.3174, 0.2754, 0.8769], ["O", 0.9981, 0.7945, 0.5615], ["O", 0.1604, 0.1678, 0.9785], ["O", 0.1919, 0.8649, 0.6742], ["O", 0.98, 0.5853, 0.902], ["Be", 0.0135, 0.3721, 0.6671], ["O", 0.7292, 0.9432, 0.6648], ["O", 0.4632, 0.4854, 0.8667], ["O", 0.9173, 0.9219, 0.7054], ["O", 0.2226, 0.1185, 0.6368], ["O", 0.5627, 0.394, 0.6177], ["Be", 0.6141, 0.1991, 0.697], ["O", 0.5016, 0.9457, 0.9125], ["O", 0.694, 0.5832, 0.608], ["O", 0.8007, 0.524, 0.7564], ["Be", 0.0046, 0.9277, 0.5521], ["O", 0.9121, 0.5953, 0.6769], ["O", 0.5742, 0.6231, 0.7055], ["Hf", 0.1306, 0.4632, 0.8143], ["O", 0.881, 0.0827, 0.6141], ["Hf", 0.9051, 0.2398, 0.8082], ["Hf", 0.0525, 0.1409, 0.6115], ["Be", 0.5531, 0.25, 0.6114], ["Hf", 0.4832, 0.969, 0.846], ["O", 0.5649, 0.4937, 0.9385], ["O", 0.1813, 0.7526, 0.8008], ["O", 0.0125, 0.5995, 0.8066], ["Hf", 0.7728, 0.3656, 0.7237], ["O", 0.5202, 0.201, 0.6614], ["O", 0.8657, 0.7931, 0.869], ["O", 0.1277, 0.9522, 0.748], ["O", 0.0237, 0.7216, 0.7307], ["Hf", 0.976, 0.0037, 0.7779], ["O", 0.9877, 0.3812, 0.7931], ["Hf", 0.7388, 0.6393, 0.6682], ["O", 0.3698, 0.8665, 0.9924], ["Be", 0.5144, 0.9434, 0.5684], ["Be", 0.1395, 0.1272, 0.5349], ["O", 0.6162, 0.6179, 0.5072], ["O", 0.6587, 0.952, 0.5769], ["Hf", 0.2248, 0.1951, 0.8273], ["O", 0.6754, 0.1094, 0.5002], ["Hf", 0.3708, 0.843, 0.9266], ["O", 0.4344, 0.6296, 0.7845], ["Be", 0.6253, 0.7683, 0.8396], ["O", 0.2553, 0.6663, 0.6952], ["O", 0.7726, 0.7489, 0.5497], ["O", 0.092, 0.0196, 0.5663], ["O", 0.9392, 0.3894, 0.7078], ["O", 0.7173, 0.6699, 0.9585], ["Hf", 0.6074, 0.697, 0.569], ["O", 0.0583, 0.9265, 0.8298], ["O", 0.1603, 0.1328, 0.8861], ["O", 0.9688, 0.9723, 0.9152], ["O", 0.2291, 0.9377, 0.9388], ["Be", 0.6305, 0.1927, 0.877], ["O", 0.9844, 0.2938, 0.6297], ["O", 0.6117, 0.78, 0.6309], ["Hf", 0.8189, 0.6565, 0.9035], ["O", 0.0696, 0.1513, 0.7999], ["O", 0.0295, 0.0997, 0.6776], ["O", 0.1001, 0.6106, 0.5015], ["O", 0.4966, 0.2963, 0.8003], ["O", 0.6702, 0.1897, 0.597], ["O", 0.1056, 0.6914, 0.6318], ["O", 0.6517, 0.312, 0.8614], ["O", 0.2743, 0.5528, 0.8282], ["O", 0.79, 0.7607, 0.715], ["O", 0.1401, 0.5014, 0.7464], ["O", 0.6967, 0.0946, 0.8981], ["O", 0.3246, 0.8928, 0.8615], ["O", 0.6549, 0.897, 0.7548], ["Be", 0.6907, 0.4515, 0.6162], ["Be", 0.8753, 0.7725, 0.5798], ["Hf", 0.9365, 0.3561, 0.5658], ["O", 0.5063, 0.1468, 0.8864], ["Hf", 0.1778, 0.0208, 0.6909], ["Hf", 0.9525, 0.4072, 0.903], ["O", 0.0704, 0.2399, 0.5581], ["O", 0.0306, 0.3317, 0.9523], ["O", 0.7615, 0.2305, 0.675], ["O", 0.8909, 0.2839, 0.8694], ["Be", 0.571, 0.0662, 0.9226], ["O", 0.4849, 0.8145, 0.5567], ["Be", 0.1345, 0.4657, 0.6103], ["O", 0.6592, 0.8991, 0.85], ["O", 0.3492, 0.0351, 0.7017], ["O", 0.6778, 0.7066, 0.7923], ["Hf", 0.5264, 0.4513, 0.6868]]}, "definitions": "The barrier for holes is the channel's valence edge less the insulator's, and that for electrons is the insulator's conduction edge less the channel's. By our own rule, the glass's valence edge passes over one filled level for every 20 anions, which in oxides usually puts it 0.2 to 0.7 eV under the highest, and with nitrogen can put it further. Its conduction edge passes over up to as many empty levels that are spread over fewer than ten atoms.", "run_times": ["r²SCAN and HSE06 on the channel's crystal in our DFT code (8 atoms): 279 s on 16 vCPUs (AMD EPYC).", "melt, quench and vibrations of the glass with PET-MAD, 6 runs (115 atoms): 3,082 to 3,896 s each on 4 vCPUs (AMD EPYC).", "r²SCAN relaxation of the glass in our DFT code, 6 runs (115 atoms): 161 to 520 s each on 16 vCPUs (AMD EPYC, Intel Xeon).", "levels of the glass in our DFT code, once with HSE06 and twice with dielectric-dependent PBE0, 6 runs (115 atoms): 367 to 739 s each on 16 vCPUs (AMD EPYC, Intel Xeon).", "melt and quench of the insulator on the channel with PET-MAD, 10 runs (260 atoms): 1,056 to 2,362 s each on 16 vCPUs (AMD EPYC).", "r²SCAN relaxation of the stack in our DFT code, 10 runs (260 atoms): 331 to 962 s each on 16 vCPUs (AMD EPYC, Intel Xeon)."]}